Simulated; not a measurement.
{"material": "amorphous SiO₂/largely crystalline HfO₂ with an oxide layer of 50% Pm and 50% Zr, at 3.6×10¹⁴ cations/cm²", "family": "thinner and thicker dipole layers between amorphous silica and largely crystalline hafnia", "design": {"dopant": "Pm", "codopant": "Zr", "share": 50, "cations": 4}, "added_cations_1e14_per_cm2": {"Pm": 1.81, "Zr": 1.81}, "method": "Learned potentials made this structure. NEP89 quenched the two films, and PET-MAD relaxed them, and then, with every mass set to 25 u, melted the middle of the stack at 5000 K, held it at 3200 K for 4.5 ps, cooled it to 1400 K in 9 ps and then to 100 K, and relaxed it. r²SCAN in our DFT code at 500 eV (PAW, Γ point, dipole correction) then relaxed it for up to 12 steps, towards 0.12 eV/Å. Atoms tagged 0 stayed where the potentials put them, and those tagged 2 moved as one body. The undoped stacks' and crystalline oxides' values were calculated beforehand in our DFT code, with the same PAW files. A threshold shift is the vacuum step of a blank, which is the same stack with a layer of HfO₂, less this stack's. The learned potential is poor for open 4f shells, so it melted La in place of Pm, and only the DFT relaxation tells the two apart. There Pm is trivalent, with its 4f electrons held in the core, so their levels are left out of the gap. The blank's layer has as many cations as this one. What HSE06 adds to the blank is taken from a blank with eight. No cell was tested for whether bonds still join the silica to the hafnia.", "check_against_measurements": "At this dose the method failed its check. With La, Al and Y, mean shifts from the blank were 0.165 V off, where predicting no shift gives 0.166, though the three came out in the measured order. From the stack with no layer, which wasn't the check's zero, they were 0.05 V off. The measured values were interpolated or scaled from other doses, and the other elements and quantities are unchecked at this one. No measured shift was compared for Pm. No measured shift was compared for Zr.", "limits": "There is no silicon channel, gate metal or fixed charge, and the layer was put at the interface by hand. The potentials have no explicit long-range electrostatics. PET-MAD's energies favour large dipoles more than r²SCAN's do, so it probably exaggerates differences between layers. The slab's free faces can set its gap. The melt's height is fixed by an assumed volume for each oxide, which the added thickness mostly repeats.", "note": "This is one small glass. Its step scatters from glass to glass by 0.6 to 1.2 V, depending on the layer, so only the mean of many is a prediction. A state's shares are as our DFT code divides it among the atoms, and another division would give other shares.", "caution": "Some of these results are doubtful; see the notes after them.", "zero_of_the_shifts": "The blank only adds HfO₂ to HfO₂, which should shift nothing, yet its vacuum step lies 0.21 ± 0.05 V from that of the stack with no layer, for an unknown cause. So the zero of these shifts is unsure by about that much, and those from the blank were mostly more negative than the measured ones.", "threshold_shift_of_all_cells_V": {"mean": -0.258, "standard_error": 0.069, "cells": 127, "mean_from_the_stack_with_no_layer": -0.045}, "r2SCAN": {"vacuum_step_hafnia_less_silica_eV": -1.589, "slab_gap_eV": 4.013, "highest_filled_state_shares": {"O": 0.94, "Si": 0.04, "Hf": 0.0, "Pm": 0.02, "Zr": 0.0}, "lowest_empty_state_shares": {"O": 0.34, "Si": 0.01, "Hf": 0.12, "Pm": 0.02, "Zr": 0.52}, "threshold_shift_V": -0.026, "largest_force_left_eV_per_angstrom": 0.117, "dopants": {"Pm": {"effective_coordination_number": 5.29, "oxygen_bond_angstrom": 2.357, "share_of_its_oxygens_on_Si": 0.64, "share_of_its_oxygens_on_Hf": 0.55}, "Zr": {"effective_coordination_number": 5.01, "oxygen_bond_angstrom": 2.077, "share_of_its_oxygens_on_Si": 0.44, "share_of_its_oxygens_on_Hf": 0.67}}, "Si_O_Si_bridges": 43, "oxygens_on_one_Si": 10, "O_O_bonds": 0}, "structure_from_the_learned_potentials": {"cell_angstrom": [10.5, 10.5, 28.0], "elements": "O O Si O O O O Si O O O Si O O O Si O Si Si O O O O O O O Si O Si Si O O O Si O O Si O Si O Si O O O O Si O O Si O Si O O O O Si O O Si O O Si Si O O Si Si O Si Si O O O O Hf O O O O O O O O O Hf Hf O Hf Hf O O Hf O Hf O O O Hf O Hf Hf O O O O O O Hf Hf O O O Hf Hf O O Hf O Hf O O Hf O O O Hf O O O O Hf Hf O Hf O O O Hf O O O O Hf Hf O O O Pm O O O Pm Zr O Zr", "tags": "10001001100001100100101100100110101011111001100111110011100001001111001122121112221222121112211211212121222122111212121122221221111222112111212111111111111", "positions_angstrom": [[6.438, 9.122, 9.996], [10.329, 9.98, 5.57], [3.38, 1.358, 6.273], [6.757, 5.049, 8.467], [0.414, 9.298, 10.223], [6.169, 8.656, 5.77], [4.841, 9.188, 7.952], [3.646, 10.013, 12.38], [5.724, 5.377, 13.814], [3.032, 5.545, 5.345], [8.821, 7.913, 5.646], [7.364, 7.682, 6.313], [7.902, 3.769, 6.498], [8.722, 7.804, 10.383], [10.338, 2.438, 10.755], [0.332, 0.782, 6.388], [10.494, 8.426, 7.678], [4.085, 2.122, 9.29], [10.331, 9.633, 8.767], [9.469, 2.91, 8.494], [9.29, 4.861, 10.367], [4.723, 3.605, 9.094], [5.31, 5.381, 10.888], [5.177, 0.934, 9.606], [10.488, 4.592, 6.79], [1.016, 7.548, 5.379], [10.169, 3.662, 9.72], [3.54, 8.05, 6.007], [9.413, 3.357, 6.933], [5.911, 6.019, 12.268], [9.095, 3.69, 12.656], [0.295, 0.471, 7.992], [2.606, 0.76, 12.407], [10.304, 8.426, 6.048], [3.163, 8.91, 13.431], [1.853, 0.997, 5.953], [9.758, 8.791, 11.288], [6.311, 9.876, 18.884], [9.111, 0.726, 14.489], [2.97, 2.326, 10.446], [10.303, 2.613, 12.371], [9.912, 2.078, 6.066], [6.963, 6.157, 6.01], [7.076, 3.624, 10.714], [0.983, 4.489, 9.26], [3.625, 4.202, 6.111], [1.872, 6.428, 7.51], [5.01, 0.211, 13.12], [7.812, 8.612, 9.276], [9.496, 5.353, 15.021], [5.971, 4.401, 9.762], [8.768, 9.875, 11.883], [3.558, 1.579, 7.88], [3.666, 2.724, 5.421], [3.939, 3.127, 12.812], [5.025, 9.803, 9.525], [5.493, 7.518, 12.268], [4.324, 0.111, 5.806], [2.386, 6.914, 6.027], [5.187, 4.408, 6.478], [7.48, 7.823, 7.913], [10.133, 8.297, 14.093], [4.714, 9.126, 6.351], [2.556, 3.998, 7.334], [0.05, 8.094, 12.52], [8.242, 4.468, 11.521], [2.73, 2.34, 12.067], [1.356, 3.048, 12.638], [6.7, 4.818, 6.856], [1.29, 4.928, 7.746], [8.616, 7.676, 14.185], [8.715, 9.893, 8.893], [6.368, 5.632, 22.591], [1.118, 8.386, 20.83], [2.912, 3.167, 17.278], [1.109, 5.659, 20.639], [4.011, 9.542, 10.813], [9.873, 1.338, 13.191], [9.423, 1.773, 15.663], [4.622, 8.388, 20.818], [4.62, 0.413, 20.634], [6.368, 0.382, 22.586], [10.156, 6.399, 17.72], [2.865, 5.634, 22.585], [9.87, 9.506, 21.128], [8.116, 1.669, 22.223], [2.999, 4.275, 18.951], [8.116, 6.918, 22.22], [1.13, 0.064, 18.485], [2.249, 6.393, 17.153], [0.964, 3.72, 16.728], [4.618, 1.671, 22.217], [4.616, 3.137, 20.828], [4.512, 0.341, 18.466], [4.778, 7.599, 17.453], [9.867, 8.071, 22.655], [6.323, 4.866, 18.841], [8.301, 0.244, 18.476], [6.365, 8.073, 22.642], [4.145, 5.987, 18.525], [4.617, 6.923, 22.212], [10.091, 1.384, 18.306], [6.365, 2.823, 22.652], [7.604, 2.041, 17.856], [1.113, 3.134, 20.827], [9.865, 5.629, 22.591], [8.124, 8.383, 20.83], [0.787, 5.627, 15.834], [9.863, 4.253, 21.12], [9.864, 2.821, 22.648], [3.657, 2.358, 15.424], [8.024, 4.41, 16.833], [8.364, 5.67, 18.459], [2.864, 4.254, 21.12], [4.482, 4.593, 16.746], [2.871, 8.073, 22.642], [6.418, 8.59, 16.775], [9.871, 0.381, 22.6], [9.557, 2.973, 17.204], [5.036, 10.334, 16.431], [2.865, 2.822, 22.648], [2.87, 9.506, 21.117], [8.123, 0.407, 20.642], [4.619, 5.658, 20.635], [9.552, 4.157, 18.958], [1.116, 1.67, 22.22], [2.872, 0.382, 22.584], [4.822, 2.255, 18.095], [9.925, 9.421, 19.059], [7.529, 6.859, 16.935], [6.239, 3.46, 17.311], [6.368, 4.254, 21.122], [8.114, 3.13, 20.828], [1.114, 6.92, 22.219], [2.504, 1.297, 17.725], [7.449, 0.561, 14.392], [8.115, 5.657, 20.639], [1.188, 7.414, 18.58], [6.173, 7.959, 14.964], [2.958, 9.773, 19.102], [1.113, 0.411, 20.639], [2.89, 7.114, 19.473], [6.374, 9.506, 21.117], [7.692, 6.154, 15.02], [8.053, 9.713, 16.886], [1.398, 8.958, 17.308], [9.922, 9.809, 14.644], [3.116, 8.068, 15.501], [6.115, 2.994, 15.291], [7.564, 5.752, 12.25], [0.763, 7.522, 14.961], [6.887, 9.141, 12.838], [4.162, 4.165, 14.525], [2.537, 5.282, 14.77], [5.422, 1.166, 14.895]]}, "structure_after_r2SCAN": {"cell_angstrom": [10.5, 10.5, 28.0], "elements": "O O Si O O O O Si O O O Si O O O Si O Si Si O O O O O O O Si O Si Si O O O Si O O Si O Si O Si O O O O Si O O Si O Si O O O O Si O O Si O O Si Si O O Si Si O Si Si O O O O Hf O O O O O O O O O Hf Hf O Hf Hf O O Hf O Hf O O O Hf O Hf Hf O O O O O O Hf Hf O O O Hf Hf O O Hf O Hf O O Hf O O O Hf O O O O Hf Hf O Hf O O O Hf O O O O Hf Hf O O O Pm O O O Pm Zr O Zr", "tags": "10001001100001100100101100100110101011111001100111110011100001001111001122121112221222121112211211212121222122111212121122221221111222112111212111111111111", "positions_angstrom": [[6.455, 9.112, 10.01], [10.329, 9.98, 5.57], [3.38, 1.358, 6.273], [6.757, 5.049, 8.467], [0.429, 9.236, 10.198], [6.169, 8.656, 5.77], [4.841, 9.188, 7.952], [3.648, 9.796, 12.312], [5.643, 5.258, 13.742], [3.032, 5.545, 5.345], [8.821, 7.913, 5.646], [7.364, 7.682, 6.313], [7.902, 3.769, 6.498], [8.741, 7.697, 10.293], [10.409, 2.378, 10.695], [0.332, 0.782, 6.388], [10.494, 8.426, 7.678], [4.086, 2.105, 9.286], [10.331, 9.633, 8.767], [9.469, 2.91, 8.494], [9.316, 4.798, 10.426], [4.723, 3.605, 9.094], [5.321, 5.293, 10.872], [5.154, 0.899, 9.633], [10.488, 4.592, 6.79], [1.016, 7.548, 5.379], [10.201, 3.636, 9.716], [3.54, 8.05, 6.007], [9.413, 3.357, 6.933], [5.895, 5.932, 12.238], [9.086, 3.486, 12.625], [0.295, 0.471, 7.992], [2.636, 0.571, 12.325], [10.304, 8.426, 6.048], [3.156, 8.73, 13.39], [1.853, 0.997, 5.953], [9.802, 8.618, 11.226], [6.306, 9.528, 18.664], [9.148, 0.466, 14.301], [2.915, 2.258, 10.39], [10.324, 2.447, 12.308], [9.912, 2.078, 6.066], [6.963, 6.157, 6.01], [7.089, 3.54, 10.67], [0.988, 4.496, 9.259], [3.625, 4.202, 6.111], [1.872, 6.428, 7.51], [5.059, -0.044, 12.981], [7.819, 8.596, 9.274], [9.516, 5.135, 14.844], [5.996, 4.354, 9.74], [8.81, 9.647, 11.9], [3.558, 1.579, 7.88], [3.666, 2.724, 5.421], [3.996, 2.894, 12.692], [5.027, 9.761, 9.52], [5.543, 7.438, 12.164], [4.324, 0.111, 5.806], [2.386, 6.914, 6.027], [5.187, 4.408, 6.478], [7.48, 7.823, 7.913], [10.206, 8.083, 13.955], [4.714, 9.126, 6.351], [2.556, 3.998, 7.334], [0.132, 7.862, 12.392], [8.25, 4.325, 11.527], [2.726, 2.153, 12.005], [1.375, 2.846, 12.648], [6.7, 4.818, 6.856], [1.29, 4.928, 7.746], [8.675, 7.504, 14.036], [8.72, 9.888, 8.924], [6.367, 5.282, 22.367], [1.117, 8.036, 20.606], [2.904, 2.849, 17.071], [1.109, 5.308, 20.415], [3.974, 9.389, 10.727], [9.887, 1.114, 13.012], [9.458, 1.522, 15.464], [4.621, 8.038, 20.594], [4.62, 0.062, 20.41], [6.368, 0.032, 22.362], [10.164, 6.091, 17.537], [2.865, 5.283, 22.361], [9.87, 9.156, 20.904], [8.115, 1.319, 21.999], [2.988, 3.946, 18.744], [8.116, 6.568, 21.996], [1.136, -0.256, 18.265], [2.249, 6.09, 16.973], [0.972, 3.432, 16.529], [4.617, 1.32, 21.993], [4.616, 2.786, 20.604], [4.496, 0.027, 18.26], [4.726, 7.268, 17.189], [9.867, 7.72, 22.431], [6.328, 4.543, 18.635], [8.307, -0.074, 18.255], [6.365, 7.723, 22.418], [4.122, 5.665, 18.31], [4.617, 6.572, 21.988], [10.099, 1.049, 18.087], [6.365, 2.473, 22.428], [7.616, 1.716, 17.641], [1.113, 2.783, 20.603], [9.864, 5.278, 22.367], [8.123, 8.033, 20.606], [0.814, 5.341, 15.638], [9.862, 3.902, 20.896], [9.864, 2.471, 22.424], [3.663, 2.055, 15.252], [8.052, 4.098, 16.645], [8.37, 5.349, 18.248], [2.864, 3.904, 20.896], [4.472, 4.277, 16.569], [2.87, 7.722, 22.418], [6.406, 8.283, 16.613], [9.87, 0.03, 22.376], [9.581, 2.668, 17.021], [4.987, 9.998, 16.237], [2.864, 2.472, 22.424], [2.87, 9.155, 20.893], [8.123, 0.057, 20.418], [4.618, 5.308, 20.411], [9.566, 3.839, 18.764], [1.115, 1.319, 21.996], [2.871, 0.031, 22.36], [4.857, 1.926, 17.868], [9.952, 9.067, 18.832], [7.522, 6.566, 16.767], [6.263, 3.156, 17.104], [6.367, 3.904, 20.898], [8.113, 2.779, 20.604], [1.114, 6.57, 21.995], [2.53, 0.996, 17.584], [7.483, 0.305, 14.26], [8.114, 5.307, 20.415], [1.186, 7.106, 18.389], [6.266, 7.741, 14.781], [2.954, 9.425, 18.884], [1.112, 0.061, 20.415], [2.884, 6.78, 19.29], [6.374, 9.155, 20.893], [7.738, 5.96, 14.804], [8.058, 9.397, 16.679], [1.455, 8.651, 17.076], [10.031, 9.597, 14.514], [3.056, 7.814, 15.422], [6.113, 2.745, 15.083], [7.555, 5.581, 12.321], [0.804, 7.264, 14.828], [6.94, 8.981, 12.806], [4.19, 3.927, 14.384], [2.56, 5.029, 14.598], [5.408, 0.899, 14.748]]}, "notes_on_the_results": {"known_limit": "Where our DFT code holds a lanthanide's 4f shell in the core, it uses pslibrary's PAW files with an added f projector. That projector was set by agreement with VASP, so a repeat in VASP isn't wholly independent. "}, "run_times": ["melt and quench of 2 cells with the learned potential PET-MAD, 64 runs (155 atoms): 2,363 to 4,359 s each on 4 vCPUs (AMD EPYC, Intel Xeon).", "r²SCAN relaxation in our DFT code, 127 runs (155 atoms): 109 to 729 s each on 16 vCPUs (AMD EPYC, Intel Xeon).", "HSE06 single point in our DFT code, 4 runs (155 atoms): 402 to 594 s each on 16 vCPUs (AMD EPYC)."]}